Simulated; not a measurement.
{"formula": "Cs2GeSe4", "space_group": "C2/m", "property": "phonon spectrum", "method": {"name": "harmonic phonons by finite displacements in r²SCAN+rVV10", "program": "The DFT code for the forces and phonopy 4.13 for the interpolation, with our own scripts for the force constants and sums", "known_error": "In our tests of r²SCAN on insulators without moments, the highest optical frequency at Γ, without any longitudinal shift, was typically 1.3% from the measured one (91 crystals) and the entropy at 298 K 1.2% (62), with nine in ten within about 6 and 4%, but one soft polar mode was 30% too low."}, "notes": ["The force constants are from frozen waves at 6 distinct wavevectors, on a superlattice that is at least 15 Å across.", "The LO–TO splitting is from Born charges and ε∞ found by perturbation theory with r²SCAN.", "The optical frequencies at Γ are without the shift of the longitudinal modes.", "The sums over the modes are given whether or not the crystal survives to each temperature, and leave out anharmonicity and thermal expansion.", "An instability between the calculated wavevectors could be missed, as could a weak one to a uniform strain.", "The Debye temperature is that of a Debye spectrum with the same mean frequency, and can lie far from the usual one, which rests on the sound waves.", "The dispersion's lines are in the reciprocal axes of the conventional cell, and run from Γ up to the wave that doubles the primitive cell. A point with * is interpolated, which is least sure for the lowest branches, and can make a real mode imaginary. At ζ = 0 the longitudinal modes have their shift for that direction.", "Wavevectors q are in the reciprocal axes of the conventional cell.", "The remaining notes are on the crystal's structure and ground state.", "The gap in r²SCAN+rVV10 is typically 20 to 30% too narrow, by our tests."], "caution": "The crystal's structure or ground state is in some doubt; see the notes after the results.", "structure": {"cell": {"a": 15.293, "b": 7.615, "c": 10.082, "beta": 121.8}, "sites": [["Cs", "4i", 0.0897, 0, 0.3555], ["Cs", "4i", 0.3407, 0, 0.2157], ["Ge", "4i", 0.3415, 0, 0.7966], ["Se", "4i", 0.182, 0, 0.7689], ["Se", "4i", 0.3736, 0, 0.5995], ["Se", "8j", 0.0863, 0.2489, 0.0319]], "relaxed_in": "r²SCAN+rVV10", "starting_structure": "a calculated one from the Materials Project"}, "values": {"has_imaginary_modes": false, "highest_frequency_cm-1": 342, "optical_frequencies_at_gamma_cm-1": [27, 37, 38, 40, 47, 49, 51, 53, 54, 56, 56, 58, 67, 70, 71, 71, 72, 75, 79, 80, 93, 98, 99, 103, 103, 114, 120, 125, 151, 201, 206, 236, 251, 258, 261, 264, 275, 330, 330], "highest_longitudinal_frequency_at_gamma_cm-1": 342, "frequencies_at_zone_boundary_cm-1": {"q = (0, 0, 1/2)": [15, 23, 23, 31, 36, 40, 42, 48, 48, 51, 51, 54, 57, 58, 59, 60, 63, 70, 72, 72, 78, 80, 81, 93, 98, 102, 102, 107, 114, 121, 126, 152, 201, 206, 236, 251, 258, 261, 272, 275, 331, 334], "q = (1, 0, 0)": [18, 28, 29, 33, 34, 37, 42, 46, 46, 48, 49, 56, 60, 63, 64, 64, 64, 68, 70, 72, 77, 78, 83, 88, 98, 101, 103, 104, 114, 120, 127, 150, 201, 206, 237, 249, 258, 262, 264, 280, 332, 336], "q = (1, 0, 1/2)": [21, 24, 28, 34, 39, 42, 44, 46, 47, 50, 52, 54, 58, 59, 62, 63, 66, 66, 66, 70, 76, 79, 83, 91, 98, 101, 102, 107, 113, 120, 125, 150, 201, 206, 237, 249, 258, 261, 262, 279, 332, 338], "q = (1/2, 1/2, 1/2)": [24, 36, 37, 41, 45, 45, 47, 47, 50, 51, 54, 56, 56, 58, 60, 64, 68, 68, 70, 74, 76, 78, 90, 91, 100, 101, 102, 105, 114, 117, 125, 148, 199, 203, 242, 256, 260, 260, 262, 271, 330, 332], "q = (1/2, 1/2, 0)": [27, 29, 31, 42, 45, 46, 46, 48, 48, 51, 52, 54, 55, 58, 60, 62, 68, 70, 72, 75, 79, 80, 90, 91, 100, 101, 101, 105, 114, 118, 125, 148, 199, 203, 242, 255, 259, 260, 264, 271, 330, 331]}, "dispersion_cm-1": {"(ζ, 0, 0)": {"ζ = 0": [0, 0, 0, 27, 37, 38, 40, 47, 49, 51, 53, 55, 56, 56, 58, 69, 70, 71, 71, 74, 78, 79, 80, 93, 98, 103, 103, 105, 114, 120, 125, 152, 201, 206, 236, 251, 258, 261, 272, 275, 330, 332], "ζ = 1/2*": [12, 17, 28, 31, 35, 36, 40, 45, 48, 50, 51, 55, 56, 57, 61, 67, 68, 70, 71, 73, 75, 80, 82, 93, 98, 102, 102, 104, 114, 120, 126, 151, 201, 206, 236, 250, 258, 261, 267, 279, 330, 334], "ζ = 1": [18, 28, 29, 33, 34, 37, 42, 46, 46, 48, 49, 56, 60, 63, 64, 64, 64, 68, 70, 72, 77, 78, 83, 88, 98, 101, 103, 104, 114, 120, 127, 150, 201, 206, 237, 249, 258, 262, 264, 280, 332, 336]}, "(0, ζ, 0)": {"ζ = 0": [0, 0, 0, 27, 37, 38, 40, 47, 49, 51, 53, 54, 56, 56, 67, 68, 70, 71, 72, 72, 75, 79, 83, 93, 98, 99, 103, 103, 118, 120, 125, 151, 201, 206, 236, 256, 260, 261, 264, 275, 330, 330], "ζ = 1/2*": [22, 26, 35, 38, 43, 45, 47, 48, 50, 51, 54, 54, 56, 57, 60, 67, 69, 71, 72, 72, 78, 81, 88, 92, 99, 100, 101, 105, 114, 118, 124, 148, 199, 203, 242, 256, 259, 261, 262, 272, 330, 331], "ζ = 1": [18, 28, 29, 33, 34, 37, 42, 46, 46, 48, 49, 56, 60, 63, 64, 64, 64, 68, 70, 72, 77, 78, 83, 88, 98, 101, 103, 104, 114, 120, 127, 150, 201, 206, 237, 249, 258, 262, 264, 280, 332, 336]}, "(0, 0, ζ)": {"ζ = 0": [0, 0, 0, 27, 37, 38, 40, 47, 49, 51, 53, 55, 56, 56, 58, 67, 70, 71, 71, 72, 79, 80, 80, 93, 98, 102, 103, 110, 114, 120, 125, 152, 201, 206, 236, 251, 258, 261, 272, 275, 330, 334], "ζ = 1/4*": [9, 14, 25, 26, 36, 39, 39, 47, 48, 49, 54, 55, 56, 56, 59, 65, 68, 70, 72, 73, 74, 80, 81, 93, 98, 102, 103, 108, 114, 120, 126, 152, 201, 206, 236, 251, 258, 261, 272, 275, 330, 334], "ζ = 1/2": [15, 23, 23, 31, 36, 40, 42, 48, 48, 51, 51, 54, 57, 58, 59, 60, 63, 70, 72, 72, 78, 80, 81, 93, 98, 102, 102, 107, 114, 121, 126, 152, 201, 206, 236, 251, 258, 261, 272, 275, 331, 334]}}, "density_of_states": {"bin_width_cm-1": 20, "percent_of_modes": [1, 10, 22, 18, 8, 12, 3, 2, 0, 1, 3, 1, 6, 7, 0, 0, 5, 0]}, "mean_frequency_cm-1": 116, "mean_frequency_by_element_cm-1": {"Cs": 54, "Ge": 204, "Se": 125}, "debye_temperature_of_the_mean_frequency_K": 223, "widest_gap_cm-1": 49, "branch_groups": [{"branches": 31, "range_cm-1": [0, 127], "kinetic_energy_percent": {"Se": 55, "Cs": 39}}, {"branches": 1, "range_cm-1": [147, 152], "kinetic_energy_percent": {"Se": 74, "Ge": 26}}, {"branches": 2, "range_cm-1": [199, 206], "kinetic_energy_percent": {"Se": 95}}, {"branches": 1, "range_cm-1": [236, 242], "kinetic_energy_percent": {"Ge": 59, "Se": 41}}, {"branches": 5, "range_cm-1": [249, 280], "kinetic_energy_percent": {"Se": 67, "Ge": 33}}, {"branches": 2, "range_cm-1": [329, 342], "kinetic_energy_percent": {"Ge": 66, "Se": 34}}], "zero_point_energy_meV_per_atom": 21.6, "vibrational_free_energy_meV_per_atom": {"50 K": 19, "100 K": 11, "200 K": -21, "298 K": -64, "600 K": -239, "1000 K": -531}, "vibrational_entropy_J_per_K_mol_atoms": {"50 K": 10.8, "100 K": 22.3, "200 K": 37.2, "298 K": 46.6, "600 K": 63.6, "1000 K": 76.3}, "isochoric_heat_capacity_J_per_K_mol_atoms": {"50 K": 13.7, "100 K": 19.3, "200 K": 23.0, "298 K": 24.0, "600 K": 24.7, "1000 K": 24.9}, "isochoric_specific_heat_at_298_K_J_per_g_K": 0.257, "mean_on_site_force_constant_N_per_m": {"Cs": 26, "Ge": 225, "Se": 104}, "rms_displacement_along_one_axis_at_298_K_Å": {"Cs": 0.17, "Ge": 0.14, "Se": 0.158}, "rms_displacement_along_one_axis_at_0_K_Å": {"Cs": 0.051, "Ge": 0.046, "Se": 0.052}, "rms_displacement_by_axis_at_298_K_Å": {"Cs": {"a": 0.166, "b": 0.181, "c": 0.157}, "Ge": {"a": 0.131, "b": 0.151, "c": 0.134}, "Se": {"a": 0.146, "b": 0.17, "c": 0.15}}}, "ground_state": {"method": "r²SCAN+rVV10", "program": "dft", "energy_above_hull_meV_per_atom": 0, "magnetic_order": "none"}, "notes_on_the_results": {"notes": ["The zone's boundary is listed only where a wave doubles the cell. The softest mode there has 50% of its kinetic energy on Se, 39% on Cs and 12% on Ge, and moves the atoms mostly along b.", "The remaining notes are on the crystal's structure and ground state.", "Learned potentials relaxed some other structures of this formula and put them higher, and DFT didn't calculate them, so one may still be lower."]}, "run_times": {"this_property": ["r²SCAN+rVV10 single point, 108 runs: from 9 s (14 atoms, 4×4×4 k-mesh) to 56 s (28 atoms, 32 k-points) on 16 vCPUs, summing to 60 min.", "r²SCAN DFPT permittivity and Born charges with their ground state (14 atoms, 36 k-points, further k-points of its own for the field's response): 75 s on 16 vCPUs (AMD EPYC).", "phonopy, phonon spectrum and thermal properties from given force constants (14 atoms): 9 s on 4 vCPUs (Intel Xeon).", "phonopy, phonon density of states from given force constants (14 atoms): 4 s on 4 vCPUs (Intel Xeon).", "phonopy, phonon dispersion from given force constants (14 atoms): 2 s on 4 vCPUs (Intel Xeon).", "Together these used 16 vCPU-hours."]}}